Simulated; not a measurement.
{"formula": "Ba2Au2SnAs", "space_group": "P-6m2", "property": "orbital make-up of the electronic states", "method": {"name": "r²SCAN, with Löwdin's projections of the states", "program": "our DFT code", "known_error": "In our tests on 61 crystals, our DFT code and VASP agreed within 0.05 eV on a centre and 1 point on a share nine times in ten, but another choice of orbitals often changes a share by 10 to 60% of itself, and typically moves a centre by 0.1 eV, or by 0.3 for an early metal's d and 0.7 for a metal's p."}, "notes": ["Our DFT code projects the states on free atoms' orbitals, made orthogonal by Löwdin's method, and our own script averages over energy, so counts and shares are approximate.", "A shell's centre is the mean energy of the middle 80% of its filled states, over all its element's atoms, and its marks are the means around their 10% and 90% points. Its count includes its share of the bonds, so a formally empty shell has one too.", "Energies are from the Fermi level, and states are counted down to −12 eV, or −17 for Ba 5p, Sn 5s, Sn 5p, As 4s and As 4p. A shell may have gaps between its marks, so its centre is a mean and needn't be a level. Weight in a distant band can pull a mark far out, and the centre too.", "Densities of states are of both spins, and are converged to about 5%, except beside narrow peaks and in dips. Those at the Fermi level are averaged over about 0.1 eV, so beside a steep edge they take in its tail.", "The rest of the states lies in shells that aren't named, such as most elements' outer s, or in no orbital, as between the atoms. Most metals' empty p shells aren't projected on, so their neighbours' counts and shares take in part of that weight.", "The empty d shell of Ba is projected on for the shares, and not for the counts.", "The d shell of Ba is wide enough to take in part of the neighbours' states, so its weight at the Fermi level can be too high.", "These states are calculated without spin–orbit coupling, which would split Au 5d, Ba 5p and Sn 5p."], "caution": "The crystal's structure or ground state is in some doubt; see the notes after the results.", "values": {"filled_shells": {"Ba 5p": {"electrons_per_atom": 6.0, "centre_eV": -13.62, "lower_mark_eV": -13.8, "upper_mark_eV": -13.3}, "Au 5d": {"electrons_per_atom": 9.7, "centre_eV": -4.51, "lower_mark_eV": -5.3, "upper_mark_eV": -3.5}, "Sn 5s": {"electrons_per_atom": 1.7, "centre_eV": -7.0, "lower_mark_eV": -8.3, "upper_mark_eV": -2.5}, "Sn 5p": {"electrons_per_atom": 3.6, "centre_eV": -1.75, "lower_mark_eV": -5.2, "upper_mark_eV": -0.2}, "As 4s": {"electrons_per_atom": 1.8, "centre_eV": -10.65, "lower_mark_eV": -11.5, "upper_mark_eV": -6.5}, "As 4p": {"electrons_per_atom": 4.4, "centre_eV": -2.47, "lower_mark_eV": -5.4, "upper_mark_eV": -0.8}}, "states_at_the_fermi_level_per_eV_per_atom": 0.39, "mean_states_per_eV_per_atom_in_ranges_from_the_fermi_level": {"−1.5 to 0 eV": 0.6, "−0.3 to 0 eV": 0.56, "0 to 0.3 eV": 0.26, "0 to 1.5 eV": 0.41}, "shares_at_the_fermi_level_percent": {"Sn 5p": 51, "Ba 5d": 23, "Au 5d": 9, "As 4p": 7, "Sn 5s": 1, "the rest": 8}, "states_at_the_fermi_level_per_eV_per_atom_of_its_element": {"Ba 5d": 0.27, "Au 5d": 0.1, "Sn 5s": 0.023, "Sn 5p": 1.2, "As 4s": 0.006, "As 4p": 0.16}}, "structure": {"cell": {"a": 4.651, "c": 9.561}, "sites": [["Ba", "2g", 0, 0, 0.2355], ["Au", "1c", "1/3", "2/3", 0], ["Au", "1f", "2/3", "1/3", 0.5], ["Sn", "1d", "1/3", "2/3", 0.5], ["As", "1e", "2/3", "1/3", 0]], "relaxed_in": "r²SCAN", "starting_structure": "a calculated one from the Open Quantum Materials Database"}, "ground_state": {"method": "r²SCAN", "program": "our DFT code", "energy_above_hull_meV_per_atom": 23, "magnetic_order": "ferromagnetic", "kind_of_order_is_decided_in_this_method": false}, "notes_on_the_results": {"notes": ["Within 1.5 eV of the Fermi level the density of states, per eV and atom and averaged over about 0.1 eV, is highest (0.89) at +1.25 eV. Within 1.5 eV of the Fermi level it is lowest (0.096) at +0.55 eV.", "The remaining notes are on the crystal's structure and ground state.", "The magnetic order is undecided, since no order with opposed spins was tried. DFT often gives a metal weak moments that the real one lacks, so this one's may not be real."]}, "run_times": {"this_property": ["Our DFT code, r²SCAN single point with density of states, 2 runs (6 atoms, 324 k-points, 1,792-point k-mesh for the density of states, spin-polarised): 41 to 47 s each on 16 vCPUs (AMD EPYC).", "Of these, the runs added for the analysis of the shells (methods run: r²SCAN) used 13 vCPU-minutes.", "Of these, the runs added for the analysis of the Fermi level (methods run: r²SCAN) used 11 vCPU-minutes.", "A calculation may also rest on runs that weren't added for it."]}}